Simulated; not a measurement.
{"reaction": "YCl2(NEtMe) → YCl2 + NEtMe", "what": "Loss of NEtMe from dichloro(ethylmethylamido)yttrium as a radical, in the gas", "ligands": {"NEtMe": "ethylmethylamido"}, "about": "Each species is calculated as one uncharged molecule in vacuum, in its lowest form found, whatever its form in a real solid, liquid or vapour. Molecules are chosen to fill series, and some have never been made.", "series": ["Loss of NEtMe from MCl2(NEtMe) as a radical, in the gas", "Loss of X from YCl2X as a radical, in the gas", "Loss of NEtMe from Y(NEtMe)Z2 as a radical, in the gas"], "method": {"program": "The DFT code, in Gaussian basis sets, with all electrons and scalar relativity (X2C).", "structures": "Shapes, conformers and spins were searched with the learned potential OrbMol-v2. The lowest few of each spin were then relaxed in PBE0-D3(BJ), which also gave the harmonic vibrations. That used x2c-TZVPPall on C and H, and the energies' basis on other atoms.", "energies": "Single points on those structures, each with a search for lower electronic states, in x2c-TZVPPall (quadruple zeta from K on) with added diffuse functions, and with no counterpoise correction. Open shells are unrestricted, and so is a singlet where that lowers it. Each species has the spin that is lowest in ωB97M-V, which is the main method. ωB97M(2) is a double hybrid. Its second-order term can fail badly for a partly filled d shell, above all in the first row.", "CCSD(T)": "On restricted Hartree–Fock orbitals, in x2c-TZVPPall, plus MP2's change on going to x2c-QZVPPall with added diffuse functions. Hf to Hg instead have cc-pwCVTZ-PP and cc-pwCVQZ-PP, with core potentials. The valence is correlated, with any shells just under it, and the rest is frozen. It isn't extrapolated to a complete basis.", "thermal_terms": "An ideal gas at 1 bar, of rigid rotors with PBE0-D3(BJ)'s unscaled harmonic vibrations. The entropy of modes under about 100 cm⁻¹ is damped by Grimme's formula. Only one conformer counts, so entropies and free energies of floppy molecules are rough. All the methods share these terms, and the spin–orbit shift.", "charges_and_bond_orders": "Intrinsic charges and spin populations come from the DFT code's own form of intrinsic atomic orbitals, and bond orders are Wiberg–Mayer indices in similar orbitals.", "spin_orbit_coupling": "Its shift is that of self-consistent two-component PBE0, in a triple-zeta basis with spin–orbit core potentials on heavy atoms. A light degenerate radical has its first-order lowering instead, and a free F, Cl or Br atom has its hydride's shift plus that lowering (an atom's from the DFT code's built-in PBE atom)."}, "check_against_measurements": "This reaction counts as unchecked, as the check had too few cases like it. On 30 measured transition metals' bond enthalpies (nearly all to F, Cl or methyl, and none of them to Zr or Hf), ωB97M-V is off by a mean of 18 kJ/mol (4.8%), and passes the marks that were set beforehand.", "check_of_the_search": "Of 139 random reactions that were searched again, with 2.5 times the effort and other random starts, 0 of 263 species and 2 of 32 saddles came out over 4 kJ/mol lower. The largest fall in a barrier was 41 kJ/mol (13%). The reaction enthalpies moved by a mean of 0.1 kJ/mol (0.04%). That leaves out 1 whose repeat hadn't ended.", "products_less_reactants": {"enthalpy_at_298_K_kJ_per_mol": {"ωB97M-V": 370.5, "PBE0-D3(BJ)": 355.9, "r²SCAN-D4": 349.1, "ωB97M(2)": 366.1, "CCSD(T)": 375.3}, "agreement": "The 5 values agree on its sign. They span 26 kJ/mol, or 7% of ωB97M-V's.", "its_parts_kJ_per_mol": {"ωB97M-V electronic energy": 380.3, "spin–orbit shift": 0.0, "PBE0-D3(BJ) zero-point energy": -10.2, "heating to 298 K": 0.4}, "PBE0-D3(BJ)_entropy_at_298_K_J_per_mol_K": 184, "ωB97M-V_Gibbs_energy_at_1_bar_kJ_per_mol": {"298 K": 316, "500 K": 277, "700 K": 239}, "D3(BJ)_dispersion's_part_of_PBE0's_value_kJ_per_mol": 12.3}, "the_broken_bond_in_PBE0-D3(BJ)": {"ligand": "NEtMe", "distances_Å": {"Y–N": 2.1}, "bond_order": 1.0, "relaxed_force_constant_N_per_m": 260, "ligand's_intrinsic_charge_e": -0.33, "ligand's_Bader_charge_e": -0.61, "electronic_energy_to_part_the_unrelaxed_fragments_kJ_per_mol": 369, "their_relaxation_afterwards_kJ_per_mol": {"the rest": -4, "the ligand": -2}}, "ceilings_on_the_rate": {"method": "A rough ceiling, as no path was searched: the equilibrium constant, times the rate at which the two products would rejoin if every collision of hard spheres 5 Å across did so, and at most kT/h. A barrier to rejoining, a change of spin or the need to line up makes the real rate lower, perhaps by powers of ten. It's the forward rate alone, in the high-pressure limit, so a small molecule at a reactor's pressure can be far slower, and a surface far faster. The rates aren't checked against measurements, and an error of 10 kJ/mol changes one 8-fold at 300 °C. The methods share their entropies, whose error can be tenfold too, and isn't in the spread.", "200 °C": {"log10_of_the_rate_per_s": {"ωB97M-V": -21.4, "PBE0-D3(BJ)": -19.8, "r²SCAN-D4": -19.0, "ωB97M(2)": -20.9, "CCSD(T)": -21.9}, "spread_across_methods_in_powers_of_ten": 2.9, "in_ωB97M-V": {"set_by": "the products' parting", "ΔH_kJ_per_mol": 369, "log10_of_the_prefactor_of_exp(−ΔH/RT)_per_s": 19.3}}, "300 °C": {"log10_of_the_rate_per_s": {"ωB97M-V": -14.2, "PBE0-D3(BJ)": -12.9, "r²SCAN-D4": -12.3, "ωB97M(2)": -13.8, "CCSD(T)": -14.7}, "spread_across_methods_in_powers_of_ten": 2.4, "in_ωB97M-V": {"set_by": "the products' parting", "ΔH_kJ_per_mol": 367, "log10_of_the_prefactor_of_exp(−ΔH/RT)_per_s": 19.2}}, "400 °C": {"log10_of_the_rate_per_s": {"ωB97M-V": -9.2, "PBE0-D3(BJ)": -8.1, "r²SCAN-D4": -7.6, "ωB97M(2)": -8.9, "CCSD(T)": -9.6}, "spread_across_methods_in_powers_of_ten": 2.0, "in_ωB97M-V": {"set_by": "the products' parting", "ΔH_kJ_per_mol": 366, "log10_of_the_prefactor_of_exp(−ΔH/RT)_per_s": 19.2}}}, "species": [{"species": "YCl2(NEtMe)", "name": "dichloro(ethylmethylamido)yttrium", "formula": "C3H8Cl2NY", "spin": "singlet", "starts_relaxed": {"by the learned potential": 32, "by DFT, until clearly higher": 2}, "in_PBE0-D3(BJ)": {"bonds_to_the_centre": [{"ligand": "Cl", "count": 2, "distances_Å": {"Y–Cl": 2.471}, "bond_order": 0.87, "relaxed_force_constant_N_per_m": 168, "ligand's_intrinsic_charge_e": -0.48}, {"ligand": "NEtMe", "count": 1, "distances_Å": {"Y–N": 2.1}, "bond_order": 1.0, "relaxed_force_constant_N_per_m": 260, "ligand's_intrinsic_charge_e": -0.33}], "angles_degrees": {"Cl–Y–Cl": [123], "Cl–Y–N": [116, 121]}, "centre's_charge_e": {"intrinsic": 1.27, "Bader": 2.12}, "dipole_moment_D": 3.5, "highest_filled_level_eV": -6.64, "orbital_gap_eV": 4.52, "zero_point_energy_kJ_per_mol": 292.6, "entropy_at_298_K_J_per_mol_K": 440, "strongest_harmonic_infrared_bands_[cm⁻¹,km/mol]": [[321, 56], [367, 123], [1263, 81], [2964, 70], [2974, 112]], "atoms_Å": "Y 0.000 0.000 0.000; Cl 0.539 -0.313 2.391; Cl -0.895 2.108 -0.911; C -0.376 -0.686 -3.398; C 0.182 -1.888 -2.666; N 0.354 -1.648 -1.253; C 0.887 -2.815 -0.576; H 0.283 0.182 -3.309; H -1.358 -0.400 -3.012; H -0.492 -0.901 -4.461; H -0.484 -2.751 -2.820; H 1.146 -2.174 -3.115; H 1.015 -2.629 0.497; H 1.869 -3.105 -0.973; H 0.223 -3.685 -0.675"}}, {"species": "YCl2", "name": "yttrium dichloride", "formula": "Cl2Y", "spin": "doublet", "⟨S²⟩_in_ωB97M-V": 0.75, "starts_relaxed": {"by the learned potential": 8, "by DFT, until clearly higher": 3}, "in_PBE0-D3(BJ)": {"bonds_to_the_centre": [{"ligand": "Cl", "count": 2, "distances_Å": {"Y–Cl": 2.416}, "bond_order": 1.0, "relaxed_force_constant_N_per_m": 193, "ligand's_intrinsic_charge_e": -0.42}], "angles_degrees": {"Cl–Y–Cl": [125]}, "centre's_charge_e": {"intrinsic": 0.84, "Bader": 1.48}, "centre's_intrinsic_spin_population": 1.0, "dipole_moment_D": 3.05, "highest_filled_level_eV": -5.04, "orbital_gap_eV": 2.55, "zero_point_energy_kJ_per_mol": 4.7, "entropy_at_298_K_J_per_mol_K": 309, "strongest_harmonic_infrared_bands_[cm⁻¹,km/mol]": [[350, 23], [376, 106]], "atoms_Å": "Y 0.000 0.000 0.000; Cl 2.415 -0.073 0.029; Cl -1.364 0.538 -1.920"}}, {"species": "NEtMe", "name": "ethylmethylaminyl radical", "formula": "C3H8N", "smiles": "CC[N]C", "spin": "doublet", "⟨S²⟩_in_ωB97M-V": 0.754}], "run_times": ["search over shapes, conformers and spins, with the learned potential OrbMol-v2, 3 runs (3 to 15 atoms): 12 to 83 s each on 4 vCPUs (AMD EPYC, Intel Xeon).", "PBE0-D3(BJ) relaxations and vibrations, in the DFT code (15 atoms): 308 s on 8 vCPUs (Intel Xeon).", "single points in four functionals, with PBE0's charges and bond orders, in the DFT code (15 atoms): 96 s on 8 vCPUs (AMD EPYC).", "PBE0-D3(BJ) relaxations and vibrations, in the DFT code, 2 runs (3 to 12 atoms): 32 to 136 s each on 4 vCPUs (AMD EPYC).", "single points in four functionals, with PBE0's charges and bond orders, in the DFT code, 2 runs (3 to 12 atoms): 47 to 52 s each on 4 vCPUs (AMD EPYC).", "PBE0 single points without and with spin–orbit coupling, in the DFT code, 3 runs (3 to 15 atoms): 17 to 33 s each on 4 vCPUs (AMD EPYC).", "CCSD(T) in a triple-zeta basis, and MP2 in a quadruple-zeta one, in the DFT code (15 atoms): 331 s on 16 vCPUs (AMD EPYC).", "CCSD(T) in a triple-zeta basis, and MP2 in a quadruple-zeta one, in the DFT code, 2 runs (3 to 12 atoms): 43 to 94 s each on 8 vCPUs (AMD EPYC).", "PBE0-D3(BJ) single points of the two unrelaxed fragments, in the DFT code (3 atoms): 11 s on 4 vCPUs (AMD EPYC)."]}